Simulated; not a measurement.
{"formula": "MgF2", "space_group": "P4_2/mnm", "property": "the optical frequencies, with the atoms that move in each", "method": {"name": "lattice dynamics at Γ, starting from the crystal as relaxed in revPBE+D3", "program": "our DFT code", "run_in": "revPBE+D3", "as_run": ["Our DFT code calculated the vibrations at Γ by perturbation theory in revPBE+D3, for the relaxed crystal."], "in_general": "The harmonic frequencies at the zone centre of the primitive cell are calculated in the ground state's own method and magnetic order, for a metal or an insulator. They leave out the longitudinal shift, anharmonicity and the rest of the zone, so they can't show that a crystal is stable. Against 15 or more crystals' measurements, r²SCAN's and HSE06's highest frequency was typically 2 or 3% off, more if soft. Our DFT code gives the force constants, or VASP the forces on displaced atoms, from which our own scripts take them. The scripts impose the crystal's symmetry and the acoustic sum rule, and find the modes."}, "notes": ["Our DFT code calculated the vibrations at Γ by perturbation theory in revPBE+D3, for the relaxed crystal."], "values": {"lowest_optical_vibration_at_Γ_in_cm⁻¹": 78, "highest_vibration_at_Γ_without_the_longitudinal_shift_in_cm⁻¹": 503}, "structure": {"cell": {"a": 4.677, "c": 3.094}, "sites": [["Mg", "2a", 0, 0, 0], ["F", "4f", 0.303, 0.303, 0]], "relaxed_in": "revPBE+D3", "starting_structure": "a measured one from the Crystallography Open Database"}, "notes_on_the_results": {"notes": ["Optical vibrations at Γ in cm⁻¹, each with the element that has the largest share of its kinetic energy: 78 (100% F), 200 (58% Mg), 236 (×2, 70% F), 280 (×2, 100% F), 296 (100% F), 379 (61% Mg), 392 (100% F), 400 (×2, 97% Mg), 406 (58% F), 436 (×2, 66% F), 503 (100% F). In a polar crystal these are the transverse frequencies.", "Each element's frequency in cm⁻¹, if one of its atoms moved in every primitive cell, all in step, with the other atoms held, as a root mean square over sites and directions: Mg 330 and F 312. That leaves out the forces between an atom and its own copies, the nearest 3.1 Å away, so an atom that moved alone could be far faster. The root mean square of all the frequencies at Γ, with the three acoustic ones as zero, is 318 cm⁻¹."]}, "run_times": {"this_calculation": ["Our DFT code, revPBE+D3 DFPT Γ-point phonons with their ground state (6 atoms, 128 k-points): 8 s on 4 vCPUs (Intel Xeon)."]}}